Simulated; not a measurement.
{"formula": "In3AsP2", "space_group": "Cc", "property": "self-trapping of a carrier as a small polaron", "of": {"carrier": "electron"}, "method": {"name": "r²SCAN+rVV10 supercell at one k-point, searched from several distortions in PBEsol, with the carrier's self-interaction avoided by taking its energy from an orbital of the distorted, neutral cell and its forces from a run with a twentieth of it", "program": "VASP 6.6.1, with our DFT code for the permittivities", "known_error": "In 34 cases in oxides and halides, of which only three were free holes, it agreed with measurement on whether a carrier traps itself."}, "notes": ["A starting distortion around a single atom was calculated for In, and for no other element.", "Only a few of the crystal's bonds and sites were distorted, so a trap elsewhere isn't ruled out."], "caution": "The crystal's structure or ground state is in some doubt; see the notes after the results.", "values": {"trapping_energy_eV": 0.0}, "structure": {"cell": {"a": 7.286, "b": 12.624, "c": 7.284, "beta": 109.45}, "sites": [["In", "4a", 0, 0.083, 0], ["In", "4a", 0.0097, 0.2459, 0.5008], ["In", "4a", 0.0118, 0.4124, 0.0086], ["As", "4a", 0.3821, 0.0842, 0.1275], ["P", "4a", 0.3819, 0.2517, 0.6285], ["P", "4a", 0.3825, 0.417, 0.1282]], "relaxed_in": "r²SCAN+rVV10", "starting_structure": "a calculated one from the Alexandria database"}, "ground_state": {"method": "r²SCAN+rVV10", "program": "our DFT code", "energy_above_hull_meV_per_atom": 2, "magnetic_order": "none"}, "notes_on_the_results": {"notes": ["The supercell has 48 atoms, and its images lie 11.1 Å apart. In that cell, at one mean-value k-point, away from Γ, VASP relaxed five starting distortions with PBEsol, in which none bound the electron, and then the likeliest of them with r²SCAN+rVV10. In r²SCAN+rVV10, at that k-point, the undistorted cell's lowest empty orbital is 44% on In, 38% on P and 18% on As, counting only what lies within spheres about the atoms, which would miss much of it if it is s-like.", "No self-trapped electron was found. From the likeliest starting structure it spread too far to count as localised in both functionals, even when the forces that it exerts on the atoms were artificially increased. So the trapping energy is given as 0. A large polaron, wider than the cell, isn't ruled out.", "The remaining notes are on the crystal's structure and ground state.", "At its size, the gap in r²SCAN+rVV10 is typically 20 to 40% too narrow, by our tests, and can be under half the real one."]}, "run_times": {"this_property": ["Our DFT code, r²SCAN single point, 2 runs (12 atoms): 7 s (36 k-points) and 27 s (5×5×5 k-mesh) on 4 vCPUs.", "Our DFT code, r²SCAN single point with band energies (12 atoms, 80 k-points, bands at 129 k-points): 39 s on 4 vCPUs (AMD EPYC 9R45).", "Our DFT code, r²SCAN single point with band energies (12 atoms, 80 k-points, bands at 5 k-points): 8 s on 16 vCPUs (Intel Xeon).", "Our DFT code, r²SCAN DFPT Γ-point phonons, permittivity and Born charges with their ground state (12 atoms, 5×5×5 k-mesh, further k-points of its own for the field's response): 2.0 min on 16 vCPUs (AMD EPYC)."]}}